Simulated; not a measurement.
{"formula": "NaMnAlF6", "space_group": "P-31c", "property": "effective masses", "method": {"name": "r²SCAN+U without spin–orbit coupling or phonons, as the bare bands' conductivity masses, averaged over each edge's carriers at 300 K", "program": "The DFT code and BoltzTraP2 26.3.1"}, "notes": ["A carrier's mass is the harmonic mean over directions.", "The distance to the next band is the least at one k-point, among the states within 0.1 eV of the edge.", "The moments are held in their order, which a real crystal may have lost at 300 K. Another order, even of nearly the same energy, can halve or double a heavy mass.", "Values are capped at 50 mₑ. A heavier mass is only rough, and the interpolation's noise can make it far too light.", "These masses can depend strongly on the U, and with the same U two codes differed by a quarter in one of our tests. Real carriers in such a crystal may hop as small polarons, which are left out.", "The remaining notes are on the crystal's structure and ground state.", "In our tests on five chlorides and bromides, the gap in r²SCAN with a U was up to 1.5 eV too narrow. We have tested no fluoride, whose gap may be several eV too narrow.", "r²SCAN+U can choose the wrong magnetic order, or give one to a crystal that really has none."], "caution": "Some of these results are doubtful; see the notes after them.", "values": {"electron_mass_mₑ": 0.59, "electron_masses_by_direction_mₑ": {"in the ab plane": 0.57, "along c": 0.62}, "electron_density_of_states_mass_mₑ": 0.58, "effective_density_of_conduction_states_at_300_K_per_cm3": 1.1e+19, "conduction_bottom_at": "Γ", "distance_to_the_next_conduction_band_of_its_spin_eV": 0.8, "hole_mass_mₑ": "over 50", "hole_masses_by_direction_mₑ": {"in the ab plane": "over 50", "along c": "over 50"}, "hole_density_of_states_mass_mₑ": "over 50", "valence_top_at": "Γ", "distance_to_the_next_valence_band_of_its_spin_eV": 0.0}, "structure": {"cell": {"a": 5.234, "c": 8.795}, "sites": [["Na", "2c", "1/3", "2/3", 0.25], ["Mn", "2b", 0, 0, 0], ["Al", "2d", "2/3", "1/3", 0.25], ["F", "12i", 0.0589, 0.3723, 0.6321]], "relaxed_in": "r²SCAN+U (U = 1.7 eV on Mn)", "starting_structure": "a calculated one from the Alexandria database"}, "ground_state": {"method": "r²SCAN+U", "program": "dft", "energy_above_hull_meV_per_atom": 18, "magnetic_order": "antiferromagnetic", "kind_of_order_is_decided_in_this_method": false}, "notes_on_the_results": {"notes": ["Holes, whose edge lies at Γ: 160 mₑ in the ab plane and 970 along c, with a harmonic mean of 220. Their density-of-states mass, with all bands and valleys, is 50 mₑ. Two bands of one spin meet at the edge, to within 5 meV.", "The remaining notes are on the crystal's structure and ground state.", "The magnetic order is undecided, since the lowest states are too close to rank with confidence.", "The gap depends on the order: in r²SCAN+U and on the same k-points, another state, with a net moment of 5.0 μB per formula unit, has a gap that is 0.42 eV narrower."], "on_the_method": {"known_error": "We have no test on magnets or on bands as narrow as its holes', whose masses depend strongly on the functional and the U, and whose real carriers often hop as small polarons."}}, "run_times": {"this_property": ["r²SCAN+U single point with band energies, 6 runs (18 atoms, 245 k-points, spin-polarised): from 7 s (bands at 56 k-points) to 43 s (bands at 320 k-points) on 16 vCPUs, summing to 2.0 min.", "BoltzTraP2, band interpolation and Boltzmann transport (18 atoms, 6 bands, 161 irreducible k-points): 7 s on 4 vCPUs (AMD EPYC).", "Together these used 32 vCPU-minutes."]}}